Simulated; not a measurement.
{"formula": "Al2O3", "space_group": "R-3c", "property": "a dopant's or impurity's charge states, levels and formation energy", "of": {"defect": "interstitial Ag"}, "series": ["Guests between the atoms in Al2O3 (R-3c)", "Ag between the atoms in different crystals"], "results": {"r²SCAN": {"method": {"name": "r²SCAN supercell at one k-point, searched from several starting structures in PBEsol, with more supplied afterwards, corrected for its size, and set against HSE06's band edges, with the energies of the states that are stable or nearly so from a larger supercell of 190 atoms", "program": "VASP 6.6.1 for the supercells and the alignment of the band edges, and our DFT code for the host's permittivities, gap in HSE06 and competing phases, with our own scripts for the search, the relaxations and the size correction", "known_error": "As it's run here, against 10 measured levels of interstitials (all in Si or Ge), this method was 0.08 eV off on average, or 7% of the gap (18% at worst), where guessing mid-gap is 27% off. Any that it didn't find in the gap (2) count as at its edge. That passed our mark. As it's run here, against 33 measured levels of 4d and 5d metals on a site (21 in Si or Ge), this method was 0.18 eV off on average, or 14% of the gap (35% at worst), and mostly too high, where guessing mid-gap is 26% off. Any that it didn't find in the gap (5) count as at its edge. That passed our mark. The tests of the method as it's run here weren't blind: the calculation, and our rules for which values count, were refined after results on those cases had been seen, though nothing was fitted to them. Formation energies were checked only for 8 interstitial 3d metals in Si, and were 0.43 eV (16%) from measured ones on average, and mostly too low.", "formation_energies": "They are VASP's, all lowered by 0.12 eV, which is our DFT code's difference from it on single points at a charge of +1, each with its own elements. That is because VASP's PAW files here are lighter."}, "values": {"host_band_gap_in_HSE06_eV": 8.11, "stable_charges": [4, 3, 2, 1, -1], "further_charges_may_be_stable": true, "transition_levels": [{"charges": "+4/+3", "above_valence_band_eV": 0.58, "below_conduction_band_eV": 7.53}, {"charges": "+3/+2", "above_valence_band_eV": 1.87, "below_conduction_band_eV": 6.24}, {"charges": "+2/+1", "above_valence_band_eV": 2.76, "below_conduction_band_eV": 5.35}, {"charges": "+1/-1", "above_valence_band_eV": 6.74, "below_conduction_band_eV": 1.37}], "formation_energy_with_fermi_level_at_valence_band_top_eV": {"+5": 0.39, "+4": -0.01, "+3": 0.57, "+2": 2.44, "+1": 5.2, "0": 12.3, "-1": 18.69}, "formation_energy_with_fermi_level_in_mid_gap_eV": 9.25, "growth_for_these_energies": {"favours_the_defect": "most", "chemical_potentials_from_elements_at_0_K_eV": {"Ag": 0.0}, "in_equilibrium_with": ["elemental Ag"]}, "unpaired_electrons": {"+4": 1, "+3": 2, "+2": 1, "+1": 0, "-1": 0}, "capture_of_a_carrier": {"charge_before": 2, "captures": "electron", "zero_phonon_line_eV": 5.35, "relaxation_energy_eV": 1.38, "mean_phonon_energy_meV": 77, "huang_rhys_factor": 18.1, "classical_barrier_to_nonradiative_capture_eV": 2.85, "emission_peak_if_radiative_eV": 3.97, "emission_width_at_300_K_eV": 0.81}}, "bader_charges": {"method": "Bader's partition of r²SCAN's density in our DFT code, on VASP's structures and spins, in units of e. They are usually much smaller than formal charges.", "by_the_cell's_charge": {"+4": {"guest": 1.41, "nearest_neighbours": [{"element": "O", "count": 6, "mean_charge": -1.43, "in_the_perfect_crystal": -1.73}]}, "+3": {"guest": 1.26, "nearest_neighbours": [{"element": "O", "count": 6, "mean_charge": -1.52, "in_the_perfect_crystal": -1.73}]}, "+2": {"guest": 1.01, "nearest_neighbours": [{"element": "O", "count": 6, "mean_charge": -1.61, "in_the_perfect_crystal": -1.73}]}, "+1": {"guest": 0.62, "nearest_neighbours": [{"element": "O", "count": 3, "mean_charge": -1.66, "in_the_perfect_crystal": -1.73}]}, "−1": {"guest": -0.79, "nearest_neighbours": [{"element": "Al", "count": 4, "mean_charge": 2.54, "in_the_perfect_crystal": 2.6}, {"element": "O", "count": 6, "mean_charge": -1.69, "in_the_perfect_crystal": -1.73}]}, "−2": {"guest": -1.4, "nearest_neighbours": [{"element": "Al", "count": 4, "mean_charge": 2.51, "in_the_perfect_crystal": 2.6}, {"element": "O", "count": 5, "mean_charge": -1.71, "in_the_perfect_crystal": -1.73}]}}}, "second_code": {"method": "Our DFT code repeated the stable states in r²SCAN as single points on VASP's structures and spins, with its own PAW files and its own energies of the elements. It then searched each for a lower electronic state, with the spin free and the atoms held. The structures, the band edges, any change in a larger supercell and any hydrogen-like estimate are taken from the first calculation, so those aren't checked.", "levels_above_valence_band": {"(+4/+3)": {"VASP_eV": 0.58, "dft_eV": 0.61, "difference_as_percent_of_the_gap": 0.4}, "(+3/+2)": {"VASP_eV": 1.87, "dft_eV": 1.88, "difference_as_percent_of_the_gap": 0.2}, "(+2/+1)": {"VASP_eV": 2.76, "dft_eV": 2.75, "difference_as_percent_of_the_gap": -0.1}, "(+1/−1)": {"VASP_eV": 6.74, "dft_eV": 6.76, "difference_as_percent_of_the_gap": 0.2}}, "formation_energy_from_the_elements_in_mid_gap": {"VASP_eV": 9.38, "dft_eV": 9.25, "difference_as_percent": -1.3}, "search_by_charge": {"+4": "It found no state more than 0.05 eV lower.", "+3": "It found no state more than 0.05 eV lower.", "+2": "It found no state more than 0.05 eV lower.", "+1": "It found no state more than 0.05 eV lower.", "−1": "It found no state more than 0.05 eV lower.", "−2": "It found no state more than 0.05 eV lower."}}, "g0w0": {"method": "Our DFT code ran G₀W₀ from r²SCAN, without spin–orbit coupling, on the host's own cell, with a k-mesh of 3×3×3, and on the defect's closed shells, with the supercell's 80 sites and one k-point. A closed shell's quasiparticle gives the level with the atoms held, and our own code corrects that for the cell's size, taking its charge as a point. VASP's energy of the relaxation that follows is added where an electron leaves, and subtracted where one arrives. A level that takes several electrons at once is the mean of its steps. These levels weren't converged in the cell's size or checked against measurements, and a d or f level can depend strongly on the functional from which G₀W₀ starts.", "host's_gap_eV": 9.68, "levels": {"(+2/+1)": {"r²SCAN's_level_as_percent_of_HSE06's_gap": 34, "G₀W₀'s_level_above_its_valence_band_eV": 3.09, "as_percent_of_its_gap": 32, "steps": [{"from_charge": 1, "to_charge": 2, "G₀W₀'s_level_with_the_atoms_held_eV": 1.94, "r²SCAN's_relaxation_energy_eV": 1.19, "change_in_a_larger_supercell_eV": -0.03}]}, "(+1/−1)": {"r²SCAN's_level_as_percent_of_HSE06's_gap": 83, "no_value_in_G₀W₀": "Some of the charge went to a band."}}}}, "HSE06": {"method": {"name": "HSE06 supercell at one k-point, with the atoms relaxed from where r²SCAN left them after a search in PBEsol, and from the structures that were supplied afterwards, and corrected for its size, with r²SCAN's changes of energy in a larger supercell of 190 atoms", "program": "Our DFT code, after the semilocal runs in VASP 6.6.1, with our own scripts for the search, the relaxations and the size correction", "known_error": "As it's run here, against 9 measured levels of interstitials (all in Si or Ge), this method was 0.13 eV off on average, or 12% of the gap (28% at worst), where guessing mid-gap is 26% off. Any that it didn't find in the gap (2) count as at its edge. That missed our pass mark, since it lacked over a fifth of the levels. It gave no value for 1 more. As it's run here, against 33 measured levels of 4d and 5d metals on a site (21 in Si or Ge), this method was 0.12 eV off on average, or 10% of the gap (32% at worst), and mostly too high, where guessing mid-gap is 26% off. Any that it didn't find in the gap (6) count as at its edge. That passed our mark. The tests of the method as it's run here weren't blind: the calculation, and our rules for which values count, were refined after results on those cases had been seen, though nothing was fitted to them."}, "values": {"host_band_gap_eV": 8.12, "stable_charges": [4, 3, 2, 1, -1], "further_charges_may_be_stable": true, "transition_levels": [{"charges": "+4/+3", "above_valence_band_eV": 0.19, "below_conduction_band_eV": 7.93}, {"charges": "+3/+2", "above_valence_band_eV": 1.5, "below_conduction_band_eV": 6.62}, {"charges": "+2/+1", "above_valence_band_eV": 2.46, "below_conduction_band_eV": 5.66}, {"charges": "+1/-1", "above_valence_band_eV": 6.72, "below_conduction_band_eV": 1.4}], "capture_of_a_carrier": {"charge_before": 2, "captures": "electron", "zero_phonon_line_eV": 5.66, "relaxation_energy_eV": 1.48, "mean_phonon_energy_meV": 78, "huang_rhys_factor": 19.0, "classical_barrier_to_nonradiative_capture_eV": 2.96, "emission_peak_if_radiative_eV": 4.18, "emission_width_at_300_K_eV": 0.84}}}, "DD-RSH-CAM": {"method": {"name": "DD-RSH-CAM supercell at one k-point, with the atoms relaxed from where r²SCAN left them after a search in PBEsol, and from the structures that were supplied afterwards, and corrected for its size, with r²SCAN's changes of energy in a larger supercell of 190 atoms", "program": "Our DFT code, after the semilocal runs in VASP 6.6.1, with our own scripts for the search, the relaxations and the size correction", "known_error": "As it's run here, against 9 measured levels of interstitials (all in Si or Ge), this method was 0.23 eV off on average, or 20% of the gap (54% at worst), and mostly too high, where guessing mid-gap is 26% off. Any that it didn't find in the gap (2) count as at its edge. That missed our pass mark, since it lacked over a fifth of the levels. It gave no value for 1 more. As it's run here, against 31 measured levels of 4d and 5d metals on a site (21 in Si or Ge), this method was 0.17 eV off on average, or 13% of the gap (32% at worst), and mostly too high, where guessing mid-gap is 25% off. Any that it didn't find in the gap (6) count as at its edge. That passed our mark. It gave no value for 2 more. The tests of the method as it's run here weren't blind: the calculation, and our rules for which values count, were refined after results on those cases had been seen, though nothing was fitted to them."}, "values": {"host_band_gap_eV": 9.99, "stable_charges": [4, 3, 2, 1, -1], "further_charges_may_be_stable": true, "transition_levels": [{"charges": "+4/+3", "above_valence_band_eV": 0.9, "below_conduction_band_eV": 9.09}, {"charges": "+3/+2", "above_valence_band_eV": 2.49, "below_conduction_band_eV": 7.5}, {"charges": "+2/+1", "above_valence_band_eV": 3.58, "below_conduction_band_eV": 6.41}, {"charges": "+1/-1", "above_valence_band_eV": 8.32, "below_conduction_band_eV": 1.67}], "capture_of_a_carrier": {"charge_before": 2, "captures": "electron", "zero_phonon_line_eV": 6.41, "relaxation_energy_eV": 1.6, "mean_phonon_energy_meV": 80, "huang_rhys_factor": 20.0, "classical_barrier_to_nonradiative_capture_eV": 3.6, "emission_peak_if_radiative_eV": 4.81, "emission_width_at_300_K_eV": 0.88}}}}, "formation_energy_from_the_elements_in_mid_gap": {"about": "The guest comes from its element at 0 K, and any atom that it replaces returns to its own, so no compound limits their chemical potentials. The Fermi level is in the middle of HSE06's gap, and each method has its own lowest charge there. The elements have r²SCAN's structures and magnetic orders in each method, but for weak moments and moves worth under 0.05 eV, and any change that r²SCAN found in a larger supercell is added in each. Unless it's noted otherwise, the r²SCAN and rev-vdW-DF2 values are VASP's, shifted by our DFT code's difference from it on single points in r²SCAN. The HSE06 value comes from the same code and supercells as its levels, with no dispersion forces. The rev-vdW-DF2 value comes from single points in VASP on r²SCAN's structures and spins, at each charge within 0.5 eV of the lowest in r²SCAN. HSE06's and rev-vdW-DF2's formation energies haven't been checked against measurements.", "r²SCAN": {"program": "VASP, shifted towards our DFT code", "charge": 1, "energy_eV": 9.25}, "HSE06": {"program": "our DFT code", "charge": 1, "energy_eV": 9.15, "by_charge_with_fermi_level_at_valence_band_top_eV": {"+4": 0.95, "+3": 1.13, "+2": 2.63, "+1": 5.09, "−1": 18.53}}, "rev-vdW-DF2": {"program": "VASP, shifted towards our DFT code", "charge": 1, "energy_eV": 9.48}, "agreement": {"on_the_sign": "they agree", "spread_eV": 0.33, "spread_as_percent_of_the_mean_size": 4}}, "explaining_quantities": {"about": "These are for the first supercell, and the charges that came out stable, except those whose energy is only an estimate. Each functional relaxes from the last one's structure, and stops once it's predicted to gain under 8 meV more (16 in r²SCAN, after its first step), so distances may be a few hundredths of an Å off its own minimum, or still the last one's. One k-point can split bonds that should be equal, by as much as 6% for a soft centre in a narrow gap, and so a splitting of that size doesn't show a real distortion. A guest's move off its site may be false too. Orbitals are Kohn–Sham ones at the supercell's one k-point, which misses the band edges, and count from that functional's own valence-band top with no correction for the cell's charge, so they aren't transition levels. The nearest atoms needn't all be bonded.", "host_band_edges_on_r²SCAN's_structure_with_the_mean_potentials_aligned": {"r²SCAN": {"valence_band_top_eV": 0.0, "conduction_band_bottom_eV": 7.15}, "HSE06": {"valence_band_top_eV": -0.88, "conduction_band_bottom_eV": 7.23}}, "host_static_permittivity_in_r²SCAN_principal_values": [9.4, 9.4, 11.4], "r²SCAN": {"moments_and_shares": "within VASP's atomic spheres", "by_charge": {"+4": {"nearest_atoms_Å": {"O": [1.97, 2.02, 2.03, 2.04, 2.04]}, "largest_move_of_a_host_atom_Å": 2.8, "the_cell's_moment_μB": 1, "moment_on_the_guest_μB": 0.32, "highest_filled_orbital": {"eV": 0.4, "percent_on_the_guest": 33}, "lowest_empty_orbital": {"eV": 1.0, "percent_on_the_guest": 39}}, "+3": {"nearest_atoms_Å": {"O": [2.01, 2.03, 2.08, 2.11, 2.15, 2.23]}, "largest_move_of_a_host_atom_Å": 2.79, "the_cell's_moment_μB": 2, "moment_on_the_guest_μB": 0.77, "highest_filled_orbital": {"eV": 0.89, "percent_on_the_guest": 37}, "lowest_empty_orbital": {"eV": 1.88, "percent_on_the_guest": 46}}, "+2": {"nearest_atoms_Å": {"O": [2.02, 2.08, 2.09, 2.21, 2.23, 2.4]}, "largest_move_of_a_host_atom_Å": 2.77, "the_cell's_moment_μB": 1, "moment_on_the_guest_μB": 0.48, "highest_filled_orbital": {"eV": 1.91, "percent_on_the_guest": 49}, "lowest_empty_orbital": {"eV": 2.5, "percent_on_the_guest": 56}}, "+1": {"nearest_atoms_Å": {"O": [2.04, 2.07, 2.11, 2.49, 2.52]}, "largest_move_of_a_host_atom_Å": 2.75, "the_cell's_moment_μB": 0, "highest_filled_orbital": {"eV": 2.6, "percent_on_the_guest": 67}, "lowest_empty_orbital": {"eV": 7.85, "percent_on_the_guest": 8}}, "-1": {"nearest_atoms_Å": {"O": [2.24, 2.32, 2.38, 2.44, 2.59], "Al": [2.21, 2.33, 2.37, 2.4]}, "largest_move_of_a_host_atom_Å": 1.26, "the_cell's_moment_μB": 0, "highest_filled_orbital": {"eV": 4.48, "percent_on_the_guest": 33}, "lowest_empty_orbital": {"eV": 7.82, "percent_on_the_guest": 28}}, "-2": {"is_settled": false, "nearest_atoms_Å": {"Al": [2.23, 2.24, 2.29, 2.56], "O": [2.31, 2.38, 2.57, 2.58, 2.71]}, "largest_move_of_a_host_atom_Å": 2.63, "the_cell's_moment_μB": 1, "moment_on_the_guest_μB": 0.22, "highest_filled_orbital": {"eV": 5.64, "percent_on_the_guest": 37}, "lowest_empty_orbital": {"eV": 7.01, "percent_on_the_guest": 36}}}}, "HSE06": {"moments_and_shares": "Hirshfeld's and Voronoi's, in our DFT code", "by_charge": {"+4": {"nearest_atoms_Å": {"O": [1.94, 1.98, 1.99, 2.01, 2.03, 2.19]}, "largest_move_of_a_host_atom_Å": 2.8, "the_cell's_moment_μB": 1, "moment_on_the_guest_μB": 0.33, "highest_filled_orbital": {"eV": 0.31, "percent_on_the_guest": 24}, "lowest_empty_orbital": {"eV": 2.27, "percent_on_the_guest": 37}}, "+3": {"nearest_atoms_Å": {"O": [2.0, 2.02, 2.07, 2.08, 2.13]}, "largest_move_of_a_host_atom_Å": 2.79, "the_cell's_moment_μB": 2, "moment_on_the_guest_μB": 0.84, "highest_filled_orbital": {"eV": 0.77, "percent_on_the_guest": 28}, "lowest_empty_orbital": {"eV": 3.1, "percent_on_the_guest": 42}}, "+2": {"nearest_atoms_Å": {"O": [2.0, 2.07, 2.07, 2.19, 2.21, 2.39]}, "largest_move_of_a_host_atom_Å": 2.77, "the_cell's_moment_μB": 1, "moment_on_the_guest_μB": 0.53, "highest_filled_orbital": {"eV": 1.72, "percent_on_the_guest": 37}, "lowest_empty_orbital": {"eV": 3.86, "percent_on_the_guest": 53}}, "+1": {"nearest_atoms_Å": {"O": [2.03, 2.06, 2.09, 2.48, 2.52]}, "largest_move_of_a_host_atom_Å": 2.75, "the_cell's_moment_μB": 0, "highest_filled_orbital": {"eV": 2.42, "percent_on_the_guest": 55}, "lowest_empty_orbital": {"eV": 8.86, "percent_on_the_guest": 5}}, "-1": {"nearest_atoms_Å": {"O": [2.22, 2.3, 2.35, 2.47, 2.56], "Al": [2.22, 2.34, 2.39, 2.4]}, "largest_move_of_a_host_atom_Å": 1.28, "the_cell's_moment_μB": 0, "highest_filled_orbital": {"eV": 4.76, "percent_on_the_guest": 23}, "lowest_empty_orbital": {"eV": 8.77, "percent_on_the_guest": 15}}, "-2": {"is_settled": false, "nearest_atoms_Å": {"Al": [2.24, 2.25, 2.3, 2.58], "O": [2.3, 2.36, 2.55, 2.6, 2.71]}, "largest_move_of_a_host_atom_Å": 2.64, "the_cell's_moment_μB": 1, "moment_on_the_guest_μB": 0.26, "highest_filled_orbital": {"eV": 6.06, "percent_on_the_guest": 23}, "lowest_empty_orbital": {"eV": 7.94, "percent_on_the_guest": 22}}, "-3": {"is_settled": false, "nearest_atoms_Å": {"Al": [2.26, 2.27, 2.36, 2.63], "O": [2.28, 2.4, 2.55, 2.71]}, "largest_move_of_a_host_atom_Å": 2.87, "the_cell's_moment_μB": 0, "highest_filled_orbital": {"eV": 6.11, "percent_on_the_guest": 22}, "lowest_empty_orbital": {"eV": 8.06, "percent_on_the_guest": 18}}}}, "DD-RSH-CAM": {"moments_and_shares": "Hirshfeld's and Voronoi's, in our DFT code", "by_charge": {"+4": {"nearest_atoms_Å": {"O": [1.93, 1.98, 1.99, 2.0, 2.06, 2.21]}, "largest_move_of_a_host_atom_Å": 2.8, "the_cell's_moment_μB": 1, "moment_on_the_guest_μB": 0.26, "highest_filled_orbital": {"eV": 0.03, "percent_on_the_guest": 20}, "lowest_empty_orbital": {"eV": 4.29, "percent_on_the_guest": 40}}, "+3": {"nearest_atoms_Å": {"O": [2.0, 2.02, 2.07, 2.07, 2.11]}, "largest_move_of_a_host_atom_Å": 2.79, "the_cell's_moment_μB": 2, "moment_on_the_guest_μB": 0.9, "highest_filled_orbital": {"eV": 0.45, "percent_on_the_guest": 22}, "lowest_empty_orbital": {"eV": 5.36, "percent_on_the_guest": 45}}, "+2": {"nearest_atoms_Å": {"O": [2.0, 2.07, 2.09, 2.19, 2.37]}, "largest_move_of_a_host_atom_Å": 2.78, "the_cell's_moment_μB": 1, "moment_on_the_guest_μB": 0.6, "highest_filled_orbital": {"eV": 1.6, "percent_on_the_guest": 31}, "lowest_empty_orbital": {"eV": 6.33, "percent_on_the_guest": 60}}, "+1": {"nearest_atoms_Å": {"O": [2.04, 2.07, 2.1, 2.47, 2.52]}, "largest_move_of_a_host_atom_Å": 2.76, "the_cell's_moment_μB": 0, "highest_filled_orbital": {"eV": 2.29, "percent_on_the_guest": 51}, "lowest_empty_orbital": {"eV": 10.85, "percent_on_the_guest": 4}}, "-1": {"nearest_atoms_Å": {"O": [2.22, 2.31, 2.31, 2.48, 2.57], "Al": [2.22, 2.37, 2.4, 2.43]}, "largest_move_of_a_host_atom_Å": 1.31, "the_cell's_moment_μB": 0, "highest_filled_orbital": {"eV": 5.22, "percent_on_the_guest": 23}, "lowest_empty_orbital": {"eV": 10.67, "percent_on_the_guest": 15}}, "-2": {"is_settled": false, "nearest_atoms_Å": {"Al": [2.24, 2.27, 2.31, 2.61], "O": [2.29, 2.36, 2.55, 2.62, 2.73]}, "largest_move_of_a_host_atom_Å": 2.65, "the_cell's_moment_μB": 1, "moment_on_the_guest_μB": 0.26, "highest_filled_orbital": {"eV": 6.61, "percent_on_the_guest": 23}, "lowest_empty_orbital": {"eV": 9.98, "percent_on_the_guest": 22}}, "-3": {"is_settled": false, "nearest_atoms_Å": {"Al": [2.28, 2.28, 2.37, 2.63], "O": [2.29, 2.44, 2.53, 2.68]}, "largest_move_of_a_host_atom_Å": 2.84, "the_cell's_moment_μB": 0, "highest_filled_orbital": {"eV": 6.73, "percent_on_the_guest": 22}, "lowest_empty_orbital": {"eV": 9.96, "percent_on_the_guest": 18}}}}}, "structure": {"host": {"relaxed_in": "r²SCAN", "relaxed_by": "our DFT code", "cell": {"a": 4.759, "c": 12.996}, "sites": [["Al", "12c", 0, 0, 0.1481], ["O", "18e", 0.3064, 0, 0.25]], "starting_structure": "a measured one from the Crystallography Open Database"}, "defect_in_r²SCAN": {"supercell_vectors_Å": [[-4.759, -8.244, 0.0], [-9.519, 0.0, 0.0], [-4.759, -2.748, -8.664]], "the_16_nearest_atoms_from_the_guest_by_charge_Å": {"+4": [["O", 1.77, -0.19, 0.84], ["O", -1.49, -0.1, -1.37], ["O", 0.72, 1.28, -1.41], ["O", -0.86, -1.63, 0.87], ["O", -0.83, 1.65, 0.86], ["O", 0.78, -1.54, -1.38], ["Al", -0.01, -0.04, -2.75], ["Al", -0.01, 2.77, -0.48], ["Al", 0.01, -2.84, -0.25], ["Al", -2.49, -1.44, -0.49], ["Al", 2.49, -1.43, -0.53], ["O", 1.43, 2.67, 0.83], ["O", -3.07, -0.19, 0.82], ["Al", -2.42, 1.33, 1.7], ["O", 1.52, -2.75, 0.82], ["Al", 2.4, 1.37, 1.7]], "+3": [["O", -0.84, 1.64, 0.8], ["O", 1.85, -0.23, 0.81], ["O", -0.89, -1.69, 0.82], ["O", 0.71, 1.29, -1.51], ["O", -1.54, -0.13, -1.5], ["O", 0.76, -1.54, -1.42], ["Al", -0.03, -0.05, -2.76], ["Al", -0.01, 2.73, -0.56], ["Al", 0.0, -2.85, -0.31], ["Al", 2.48, -1.42, -0.57], ["Al", -2.48, -1.43, -0.59], ["O", 1.44, 2.64, 0.76], ["O", -3.06, -0.2, 0.74], ["Al", 2.4, 1.33, 1.63], ["Al", -2.41, 1.32, 1.62], ["O", 1.51, -2.77, 0.75]], "+2": [["O", 1.89, -0.23, 0.67], ["O", -0.87, 1.76, 0.67], ["O", -0.89, -1.76, 0.68], ["O", -1.51, -0.12, -1.61], ["O", 0.76, 1.29, -1.66], ["O", 0.79, -1.58, -1.62], ["Al", 0.01, 2.69, -0.7], ["Al", 0.01, -0.05, -2.81], ["Al", 0.03, -2.83, -0.47], ["Al", -2.44, -1.42, -0.73], ["Al", 2.47, -1.41, -0.73], ["O", 1.47, 2.65, 0.62], ["Al", -2.38, 1.34, 1.47], ["O", -3.04, -0.2, 0.61], ["Al", 2.41, 1.33, 1.48], ["O", -1.59, 0.03, 2.73]], "+1": [["O", -0.92, 1.79, 0.31], ["O", 2.03, -0.26, 0.31], ["O", -0.95, -1.85, 0.35], ["O", 0.77, 1.27, -2.0], ["O", -1.53, -0.15, -2.0], ["O", 0.77, -1.57, -1.94], ["Al", 0.02, 2.61, -1.05], ["O", -1.6, 0.01, 2.4], ["O", 0.95, 1.29, 2.42], ["Al", 0.02, -2.82, -0.8], ["Al", -2.39, 1.32, 1.12], ["Al", 2.42, 1.29, 1.12], ["Al", -2.4, -1.41, -1.07], ["Al", 2.46, -1.4, -1.06], ["O", 1.47, 2.64, 0.29], ["Al", 0.0, -0.07, -3.05]], "-1": [["O", -1.38, -0.65, 1.59], ["Al", 0.24, -0.54, -2.13], ["O", 1.41, 0.96, 1.45], ["O", -0.6, -2.0, -1.02], ["Al", -2.08, 0.95, -0.43], ["Al", 0.32, 2.3, 0.5], ["O", 2.1, -0.62, -0.95], ["Al", 0.41, -0.52, 2.3], ["O", -1.07, 0.92, -1.98], ["O", 1.1, -1.97, 1.26], ["Al", -2.08, -1.9, 0.44], ["Al", 2.75, 0.89, -0.05], ["O", -1.31, 2.22, 1.35], ["O", 1.78, 2.23, -0.91], ["O", -2.8, -0.69, -0.93], ["Al", 0.25, 2.23, -2.28]], "-2, not settled": [["Al", 1.1, -1.07, -1.62], ["Al", -2.2, 0.37, 0.14], ["Al", 0.84, 1.89, 0.99], ["O", -0.78, -1.02, 1.93], ["O", -0.13, -2.32, -0.51], ["Al", 0.89, 1.69, -1.7], ["O", 1.82, 0.41, 1.78], ["O", -2.05, -0.57, -1.46], ["O", -0.69, 1.79, 1.92], ["O", 2.63, -1.12, -0.53], ["Al", 0.89, -0.97, 2.63], ["O", 2.35, 1.84, -0.42], ["Al", -1.63, -2.36, 1.0], ["O", -0.37, -1.1, -2.86], ["O", 0.12, 3.06, -0.4], ["O", 1.67, 0.31, -2.73]]}}}, "notes": {"on all the methods": ["Charges from +5 to −3 were calculated, in a supercell of 80 atoms whose images lie 9.5 Å apart. There, at one mean-value k-point, away from Γ, VASP relaxed 102 defect structures with PBEsol, and then, with r²SCAN, the best at each charge that the defect held. A relaxation stops, often at its first step in the second functional, once it is predicted to gain under 4 meV more in the first or 8 meV in the second (16 after its first step), and that gain is counted. One that runs out of steps may have up to 50 meV left. The size correction (after Kumagai and Oba) uses a static permittivity of 9.4 to 11.4 by axis. Of the structures in PBEsol, 60 began from random places, at charges of +4, +3, +2, +1, 0, −1 and −2. Where PBEsol left other forms near the best there, the lowest few were relaxed in r²SCAN too. Last, eleven in PBEsol began from the best structure of a nearby charge. That stage, with its finds carried to nearby charges, lowered the first supercell's own state by 1.93 eV at +5, 1.80 eV at +4, 1.32 eV at +3, 0.89 eV at +2 and 0.26 eV at +1. After all that, two more structures were supplied, since other runs of ours suggested a lower state or a further stable charge. At −2 and −3 there were two from a separate search of ours for the same defect, in r²SCAN and HSE06, whose moves of the atoms were copied from a wider supercell. Each was relaxed in r²SCAN in the first supercell and, if it was sound there, in the larger one, which decides. That lowered r²SCAN's own state by 0.76 eV at −2 and 0.80 eV at −3. No such find was supplied at other charges, whose changes in the larger supercell stay as they were.", "But for what was supplied, only its likeliest places and some random ones were calculated, so a lower one may have been missed.", "A guest that takes a host atom's site, and leaves that atom between the others, can count as this defect too, but the search often misses such forms. The values aren't compared with those of the two as separate defects, which may cost less.", "At a charge of +4, +3, +2 and +1 it has in effect taken one Al's site in the first supercell, so the atom without a site is the host's.", "Only the nearest neighbours are listed, so longer bonds may be left out.", "Every value leaves out spin–orbit coupling, which in r²SCAN hardly changes the host's gap.", "The host was relaxed with its symmetry kept. On a coarser k-mesh that both codes took, VASP's gap with the supercell's PAW files differs from our DFT code's in HSE06 by −0.025 eV (−0.3%), and in DD-RSH-CAM by −0.117 eV (−1.2%). The conduction-band bottom is set by our DFT code's gap, so depths below it from VASP's cells would change by as much against VASP's own.", "DD-RSH-CAM's share of exact exchange comes from the electronic permittivity in r²SCAN, and wasn't made self-consistent. Fitted to the screening in the random-phase approximation on r²SCAN's bands, its inverse range is 1.56 Å⁻¹.", "The search can still miss a lower structure. In 91 settled defects of a random sample, twelve further random starting structures at each charge that they held lowered the least energy at some Fermi level by over 0.1 eV in 11, in r²SCAN's first supercell. The median of those falls was 0.4 eV (17% of the gap), and the largest 1.9 eV. Counting unstable charges too, 27 of 424 states fell by over 0.1 eV. This record's values include no such further random structures.", "At a charge of +1, the stage with random starts replaced the search's earlier state, for a gain of under 0.5 eV. That earlier state didn't go on to any larger supercell or hybrid, where it could be the lower. ", "To scale any error here, 0.1 eV is 1.2% of this crystal's gap in HSE06. The tests and other runs of ours that the methods' notes cite mostly used earlier builds of the programs."], "on r²SCAN": ["Aligned by the mean electrostatic potential, HSE06's valence-band top lies 0.88 eV below r²SCAN's, and its conduction-band bottom 0.07 eV above r²SCAN's, whose gap is 7.15 eV with the supercell's settings. Unless it is said below, a deep level stays put while those edges move, so its depth changes by that edge's shift.", "With r²SCAN, VASP also relaxed the states that are stable or nearly so in a larger supercell, of 190 atoms whose images lie 12.7 Å apart, and corrected them likewise. That changed their energies by −0.18 eV at +4, −0.08 eV at +3, +0.03 eV at +2, −0.01 eV at +1, −0.17 eV at 0, −0.23 eV at −1, −0.21 eV at −2 and −0.29 eV at −3. The results include those changes, while the structures and the relaxation that follows a capture are the first cell's. Any other charge takes the change of the nearest one that was repeated. Counting from the valence-band top, the first cell alone gave (+4/+3) at 0.48 eV; (+3/+2) at 1.76 eV; (+2/+1) at 2.80 eV; (+1/−1) at 6.86 eV; (−1/−2) at 7.73 eV. Not all of that is settled. A still larger cell might move (+3/+2) and (+1/−1) by up to as much again, either way.", "The level (+1/−1) takes more than one electron at once (negative U), and there the charge 0 lies 0.36 eV higher.", "At a charge of +1, it has 3 O at 2.04 to 2.11 Å, and one Al atom has moved 2.7 Å away from it. At a charge of +2, with one unpaired electron and 50% of the atoms' spin on one Ag, it has 6 O at 2.02 to 2.40 Å, and one Al atom has moved 2.8 Å away from it. At a charge of +3, with two unpaired electrons and 40% of the atoms' spin on one Ag, it has 6 O at 2.01 to 2.23 Å, and one Al atom has moved 2.8 Å away from it. At a charge of −1, it has 6 O at 2.20 to 2.59 Å and 4 Al at 2.21 to 2.40 Å, and one O atom has moved 1.3 Å away from it. At a charge of −2, with one unpaired electron and 54% of the atoms' spin on one Ag and one Al, it has 4 Al at 2.23 to 2.56 Å and 5 O at 2.31 to 2.71 Å, and one O atom has moved 2.6 Å away from it.", "At a charge of +2 the defect can capture an electron from the conduction-band bottom, which frees 5.35 eV. The atoms then move, by 3.6 amu^½ Å in mass-weighted distance, and give 1.38 eV to phonons, so the emission peaks at 3.97 eV. Of that relaxation, 0.52 eV is the correction for the cell's size, mostly for the ions' polarisation beyond it. The motion and its forces are only those within the cell. By the forces that set off that motion, the phonons' mean energy is 77 meV, and so the Huang–Rhys factor is 18. That makes the band 0.77 eV wide at half its height in the cold, and 0.81 eV at 300 K. The two states' parabolas cross 2.8 eV up, which is the classical barrier to capture without light. Any error in HSE06's gap passes into these energies. Stiff modes rule the phonons' mean energy, so the Huang–Rhys factor is a lower bound. This isn't the light of a transition within Ag's own d or f shells, which wasn't calculated. In our tests of an earlier version of this method in GaN, emission peaks were 0.15 to 0.9 eV too low, or 4 to 26% of its gap.", "Where Ag has a partly filled d or f shell, its levels are less sure, since r²SCAN misplaces such a shell.", "A charge more negative than −1 would be unusual for this defect, and isn't counted. Its last electrons may be trapped on the host's atoms beside it. Whether a charge more negative than −1 is stable isn't known, since that turns on an energy that this method can't give.", "These numbers aren't settled, and are only for information. With the Fermi level at the valence-band top, the formation energy came out at 26.44 eV at a charge of −2 and 34.73 eV at −3. Counted from the valence-band top, the runs put the level (−1/−2) at 7.75 eV.", "At a charge of +5, where it isn't stable, the last carriers may be the band's own, which only so small a cell holds near the defect. The size correction reaches 6.6 eV in the first supercell, so the energy at a charge of +5, +4 and +3 is less sure. The level (+4/+3) lies inside r²SCAN's own valence band, and would leave the gap if it moved with that edge to HSE06's. By this method, the last hole at a charge of +4 is bound hardly more deeply, if at all, than one that traps itself in the perfect crystal, which gains 0.80 eV with its self-interaction avoided. So it may belong or pass to the host, and that charge may not be stable. Its structure at a charge of +4 isn't described here, and may differ by bonds that are broken or made. HSE06 often makes so wide a gap too narrow, by a few tenths of an eV or, in the widest, by over 2 eV, so levels may lie further from one edge or both than is given, and one just inside the true gap may be missed. The edges' error also passes into the formation energies of charged states, and of those with a shallow or localised carrier.", "The chemical potentials rest on energies at 0 K in r²SCAN, by our DFT code, of the elements, the host and any competing phases, each relaxed within its symmetry and searched for lower magnetic states in small cells. Those phases were picked from lists of known and predicted crystals by earlier calculations and learned potentials' estimates, so one may have been missed. Unmeasured cells that seem to be only the host with a little of the guest weren't counted.", "At a charge of −2 it has pushed one O so far that it may have taken that atom's site, and left that atom as the interstitial. The two may then cost less apart."], "on HSE06": ["Our DFT code then relaxed the perfect cell and eleven of the defect's structures in HSE06, on the same lattice. The perfect cell's atoms hardly moved. The valence-band top and the gap of 8.12 eV are HSE06's by our DFT code for the crystal's own cell, whose atoms were relaxed likewise, but on a k-mesh and with its symmetry kept. That widened the gap by 0.01 eV.", "The study in r²SCAN has these doubts. A charge more negative than −1 would be unusual for this defect, and isn't counted. Its last electrons may be trapped on the host's atoms beside it. Whether a charge more negative than −1 is stable isn't known, since that turns on an energy that this method can't give. The hybrid started only from what was supplied, and from that study's structures, so a level beside a charge of −2 isn't settled here either.", "At each structure's end our DFT code searched for a lower electronic state, with the net spin free. The atoms were held in that search, so it can miss a state that is lower only once they have moved. For the states that count it found none more than 0.03 eV lower.", "Last, this hybrid relaxed the defect straight from each supplied structure. At −2 and −3 that gave the state that counts, whose gain on relaxing is from there.", "With r²SCAN, VASP also relaxed the states that are stable or nearly so in a larger supercell, of 190 atoms whose images lie 12.7 Å apart, and corrected them likewise. That changed their energies by −0.18 eV at +4, −0.08 eV at +3, +0.03 eV at +2, −0.01 eV at +1, −0.17 eV at 0, −0.23 eV at −1, −0.21 eV at −2 and −0.29 eV at −3. HSE06 wasn't run in that cell, and its energies at those charges are given the same changes. A still larger cell might move a level by up to as much again, either way. Any other charge takes the change of the nearest one that was repeated.", "As the Fermi level rises through the gap, the defect's charge seems to go from +4 to +3, then +2, then +1, then −1, then −2, then −3. (+4/+3) lies 0.19 eV above the valence-band top and 7.93 eV below the conduction-band bottom. (+3/+2) lies 1.50 eV above the valence-band top and 6.62 eV below the conduction-band bottom. (+2/+1) lies 2.46 eV above the valence-band top and 5.66 eV below the conduction-band bottom. (+1/−1) lies 6.72 eV above the valence-band top and 1.40 eV below the conduction-band bottom. It takes more than one electron at once (negative U), and there the charge 0 lies 0.50 eV higher. (−1/−2) isn't settled, and came out 7.69 eV above the valence-band top and 0.43 eV below the conduction-band bottom. (−2/−3) isn't settled, and came out 8.05 eV above the valence-band top and 0.07 eV below the conduction-band bottom.", "Counting from the valence-band top, the study from r²SCAN's energies, in HSE06's gap of 8.11 eV on r²SCAN's structure, has (+4/+3) at 0.58 eV; (+3/+2) at 1.87 eV; (+2/+1) at 2.76 eV; (+1/−1) at 6.74 eV; (−1/−2) at 7.75 eV. Not all of that study's levels are settled.", "At a charge of +1, it has 3 O at 2.03 to 2.09 Å, and one Al atom has moved 2.7 Å away from it. At a charge of +2, with one unpaired electron and 53% of the atoms' spin on one Ag, it has 6 O at 2.00 to 2.39 Å, and one Al atom has moved 2.8 Å away from it. At a charge of +3, with two unpaired electrons and 42% of the atoms' spin on one Ag, it has 6 O at 2.00 to 2.20 Å, and one Al atom has moved 2.8 Å away from it. At a charge of −1, it has 6 O at 2.20 to 2.56 Å and 4 Al at 2.22 to 2.40 Å, and one O atom has moved 1.3 Å away from it. At a charge of +4, with one unpaired electron and 62% of the atoms' spin on one Ag and one O, it has 6 O at 1.94 to 2.19 Å, and one Al atom has moved 2.8 Å away from it.", "The defect's own relaxation in HSE06 gained 0.09 eV at +5, 0.05 eV at +4, 0.02 eV at +3, 0.02 eV at +2, 0.01 eV at +1, 0.01 eV at 0, 0.04 eV at −1, 1.36 eV at −2 and 1.75 eV at −3.", "At a charge of +2 the defect can capture an electron from the conduction-band bottom, which frees 5.66 eV. The atoms then move, by 3.7 amu^½ Å in mass-weighted distance, and give 1.48 eV to phonons, so the emission peaks at 4.18 eV. Of that relaxation, 0.52 eV is the correction for the cell's size, mostly for the ions' polarisation beyond it. The motion and its forces are only those within the cell. By the forces that set off that motion, the phonons' mean energy is 78 meV, and so the Huang–Rhys factor is 19. That makes the band 0.80 eV wide at half its height in the cold, and 0.84 eV at 300 K. The two states' parabolas cross 3.0 eV up, which is the classical barrier to capture without light. Any error in HSE06's gap passes into these energies. Stiff modes rule the phonons' mean energy, so the Huang–Rhys factor is a lower bound. This isn't the light of a transition within Ag's own d or f shells, which wasn't calculated. This hybrid's light, as it's calculated here, wasn't checked against measurement.", "Where Ag has a partly filled d or f shell, its levels are less sure, since its starting structures and spins come mostly from semilocal functionals, and a hybrid too can misplace such a shell. That near the valence-band top, and at so high a charge, (+4/+3) may not lie in the gap at all, given the error of the correction for the cell's size. That near the conduction-band bottom, and at so high a charge, (−2/−3) may not lie in the gap at all, given the error of the correction for the cell's size.", "In the study in r²SCAN, the last hole at a charge of +4 is bound hardly more deeply, if at all, than one that traps itself in the perfect crystal, which gains 0.80 eV with its self-interaction avoided. So it may belong or pass to the host, and that charge may not be stable. HSE06 often makes so wide a gap too narrow, by a few tenths of an eV or, in the widest, by over 2 eV, so levels may lie further from one edge or both than is given, and one just inside the true gap may be missed.", "The search can miss holes that are trapped on separate anions, and the hybrid was given a further start for them only where its notes say so, on one choice of atoms. So a state with several holes may lie lower than any here, by some tenths of an eV or more, which would move or add levels on the valence band's side."], "on DD-RSH-CAM": ["Our DFT code then relaxed the perfect cell and eleven of the defect's structures in DD-RSH-CAM, on the same lattice. The perfect cell's atoms hardly moved. The valence-band top and the gap of 9.99 eV are DD-RSH-CAM's by our DFT code for the crystal's own cell, whose atoms were relaxed likewise, but on a k-mesh and with its symmetry kept. That widened the gap by 0.01 eV. DD-RSH-CAM's share of exact exchange falls from 100% at short range to 32% at long range, which is the inverse of the crystal's electronic permittivity, and is half way between at 0.3 Å.", "The study in r²SCAN has these doubts. A charge more negative than −1 would be unusual for this defect, and isn't counted. Its last electrons may be trapped on the host's atoms beside it. Whether a charge more negative than −1 is stable isn't known, since that turns on an energy that this method can't give. The hybrid started only from what was supplied, and from that study's structures, so a level beside a charge of −2 isn't settled here either.", "At each structure's end our DFT code searched for a lower electronic state, with the net spin free. The atoms were held in that search, so it can miss a state that is lower only once they have moved. For the states that count it found none more than 0.03 eV lower.", "Last, this hybrid relaxed the defect straight from each supplied structure. At −2 and −3 that gave the state that counts, whose gain on relaxing is from there.", "With r²SCAN, VASP also relaxed the states that are stable or nearly so in a larger supercell, of 190 atoms whose images lie 12.7 Å apart, and corrected them likewise. That changed their energies by −0.18 eV at +4, −0.08 eV at +3, +0.03 eV at +2, −0.01 eV at +1, −0.17 eV at 0, −0.23 eV at −1, −0.21 eV at −2 and −0.29 eV at −3. DD-RSH-CAM wasn't run in that cell, and its energies at those charges are given the same changes. A still larger cell might move a level by up to as much again, either way. Any other charge takes the change of the nearest one that was repeated.", "As the Fermi level rises through the gap, the defect's charge seems to go from +4 to +3, then +2, then +1, then −1, then −2, then −3. (+4/+3) lies 0.90 eV above the valence-band top and 9.09 eV below the conduction-band bottom. (+3/+2) lies 2.49 eV above the valence-band top and 7.50 eV below the conduction-band bottom. (+2/+1) lies 3.58 eV above the valence-band top and 6.41 eV below the conduction-band bottom. (+1/−1) lies 8.32 eV above the valence-band top and 1.67 eV below the conduction-band bottom. It takes more than one electron at once (negative U), and there the charge 0 lies 0.75 eV higher. (−1/−2) isn't settled, and came out 8.94 eV above the valence-band top and 1.05 eV below the conduction-band bottom. (−2/−3) isn't settled, and came out 9.37 eV above the valence-band top and 0.62 eV below the conduction-band bottom.", "Counting from the valence-band top, the study from r²SCAN's energies, in HSE06's gap of 8.1 eV, has (+4/+3) at 0.58 eV; (+3/+2) at 1.87 eV; (+2/+1) at 2.76 eV; (+1/−1) at 6.74 eV; (−1/−2) at 7.75 eV. That puts (+4/+3) 7.53 eV, (+3/+2) 6.24 eV, (+2/+1) 5.35 eV, (+1/−1) 1.37 eV and (−1/−2) 0.36 eV below HSE06's conduction-band bottom. Not all of that study's levels are settled.", "At a charge of +1, it has 4 O at 2.04 to 2.47 Å, and one Al atom has moved 2.8 Å away from it. At a charge of +2, with one unpaired electron and 59% of the atoms' spin on one Ag, it has 6 O at 2.00 to 2.37 Å, and one Al atom has moved 2.8 Å away from it. At a charge of −1, it has 6 O at 2.20 to 2.57 Å and 4 Al at 2.22 to 2.43 Å, and one O atom has moved 1.3 Å away from it. At a charge of +4, with one unpaired electron and 69% of the atoms' spin on one O and one Ag, it has 6 O at 1.93 to 2.21 Å, and one Al atom has moved 2.8 Å away from it.", "The defect's own relaxation in DD-RSH-CAM gained 0.23 eV at +5, 0.12 eV at +4, 0.06 eV at +3, 0.05 eV at +2, 0.04 eV at +1, 0.05 eV at 0, 0.13 eV at −1, 1.39 eV at −2 and 1.73 eV at −3.", "At a charge of +2 the defect can capture an electron from the conduction-band bottom, which frees 6.41 eV. The atoms then move, by 3.7 amu^½ Å in mass-weighted distance, and give 1.60 eV to phonons, so the emission peaks at 4.81 eV. Of that relaxation, 0.54 eV is the correction for the cell's size, mostly for the ions' polarisation beyond it. The motion and its forces are only those within the cell. By the forces that set off that motion, the phonons' mean energy is 80 meV, and so the Huang–Rhys factor is 20. That makes the band 0.84 eV wide at half its height in the cold, and 0.88 eV at 300 K. The two states' parabolas cross 3.6 eV up, which is the classical barrier to capture without light. Any error in DD-RSH-CAM's gap passes into these energies. Stiff modes rule the phonons' mean energy, so the Huang–Rhys factor is a lower bound. This isn't the light of a transition within Ag's own d or f shells, which wasn't calculated. This hybrid's light, as it's calculated here, wasn't checked against measurement.", "Where Ag has a partly filled d or f shell, its levels are less sure, since its starting structures and spins come mostly from semilocal functionals, and a hybrid too can misplace such a shell.", "In the study in r²SCAN, the last hole at a charge of +4 is bound hardly more deeply, if at all, than one that traps itself in the perfect crystal, which gains 0.80 eV with its self-interaction avoided. So it may belong or pass to the host, and that charge may not be stable. In our tests on oxides of Zn, Cd or main-group metals, DD-RSH-CAM's gap was usually wider than the measured one, in nine of them by 0.7 eV on average. So this gap may be too wide, and levels may lie nearer one edge or both than is given.", "The search can miss holes that are trapped on separate anions, and the hybrid was given a further start for them only where its notes say so, on one choice of atoms. So a state with several holes may lie lower than any here, by some tenths of an eV or more, which would move or add levels on the valence band's side."]}, "run_times": ["HSE06 single point, with a search for lower states, in our DFT code (80 atoms): 145 s on 8 vCPUs (AMD EPYC).", "HSE06 relaxation, with a search for lower states, in our DFT code (80 atoms): 60 s on 8 vCPUs (AMD EPYC).", "HSE06 band edges of the host in our DFT code (10 atoms): 10 s on 16 vCPUs (AMD EPYC).", "HSE06 relaxation of the host's own cell in our DFT code (10 atoms): 27 s on 8 vCPUs (Intel Xeon).", "HSE06 band edges of the host in our DFT code (10 atoms): 23 s on 8 vCPUs (AMD EPYC).", "HSE06 relaxation, with a search for lower states, in our DFT code, 9 runs (81 atoms): 13 to 29 s each on one H200.", "DD-RSH-CAM single point, with a search for lower states, in our DFT code (80 atoms): 190 s on 8 vCPUs (AMD EPYC).", "DD-RSH-CAM relaxation, with a search for lower states, in our DFT code (80 atoms): 142 s on 8 vCPUs (AMD EPYC).", "DD-RSH-CAM band edges of the host in our DFT code (10 atoms): 16 s on 16 vCPUs (AMD EPYC).", "DD-RSH-CAM relaxation of the host's own cell in our DFT code (10 atoms): 128 s on 8 vCPUs (Intel Xeon).", "DD-RSH-CAM band edges of the host in our DFT code (10 atoms): 110 s on 8 vCPUs (Intel Xeon).", "DD-RSH-CAM relaxation, with a search for lower states, in our DFT code, 9 runs (81 atoms): 22 to 52 s each on one H200.", "HSE06 relaxation, with a search for lower states, in our DFT code, 3 runs (80 to 81 atoms): 12 to 26 s each on one H100.", "HSE06 single point, with a search for lower states, in our DFT code (81 atoms): 16 s on one H200.", "DD-RSH-CAM relaxation, with a search for lower states, in our DFT code, 3 runs (80 to 81 atoms): 16 to 43 s each on one H100.", "DD-RSH-CAM single point, with a search for lower states, in our DFT code (81 atoms): 11 s on one H200.", "HSE06 single point of a reference in our DFT code (1 atoms): 16 s on 8 vCPUs (AMD EPYC).", "r²SCAN single point, with a search for lower states, in our DFT code, 7 runs (80 to 81 atoms): 42 to 94 s each on 8 vCPUs (AMD EPYC, AMD EPYC 9755, Intel Xeon).", "r²SCAN single point of a reference in our DFT code (1 atoms): 4 s on 8 vCPUs (AMD EPYC).", "G₀W₀ of the host in our DFT code (10 atoms): 29 s on 16 vCPUs (Intel Xeon).", "G₀W₀ of a doped supercell in our DFT code, 2 runs (81 atoms): 41 to 42 s each on 16 vCPUs (AMD EPYC)."]}